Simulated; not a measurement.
{"formula": "Mg2Co12P7", "space_group": "P-6", "property": "Bader charges", "method": {"name": "r²SCAN, with Bader's analysis of the density", "program": "our DFT code", "known_error": "In our tests on over 100 crystals, our DFT code's and VASP's mean charges of an element differed by 0.01 e in the median, and by about 0.3 e at most, in perchlorates, where our DFT code's match a calculation with all the electrons."}, "notes": ["Sites are numbered by element in the order of the structure's list, and are given only where an element's atoms differ by 0.05 e or more.", "A Bader charge is not an oxidation state: in a salt it's usually smaller, and in an alloy it also counts how the atoms share the space.", "Our own script averages the atoms' charges, and gives any maximum of the density on a bond between two like atoms of a non-metal or metalloid to those atoms.", "Electrons between the atoms, as in an electride, count as an atom's unless the density has a maximum there.", "The remaining notes are on the crystal's structure and ground state.", "r²SCAN can give a metal moments that are too large, or that the real one lacks, and can choose the wrong order."], "structure": {"cell": {"a": 8.862, "c": 3.467}, "sites": [["Mg", "1a", 0, 0, 0], ["Mg", "1d", "1/3", "2/3", 0.5], ["Co", "3j", 0.104, 0.396, 0], ["Co", "3j", 0.3924, 0.215, 0], ["Co", "3k", 0.0503, 0.7734, 0.5], ["Co", "3k", 0.5339, 0.0992, 0.5], ["P", "1e", "2/3", "1/3", 0], ["P", "3j", 0.079, 0.6271, 0], ["P", "3k", 0.2589, 0.0423, 0.5]], "relaxed_in": "r²SCAN", "starting_structure": "a measured one from the Crystallography Open Database"}, "values": {"mean_charges_e": {"Mg": 1.69, "Co": 0.1, "P": -0.66}, "charges_of_unlike_sites_e": {"Co1": 0.0, "Co2": 0.06, "Co3": -0.02, "Co4": 0.37, "P1": -0.44, "P2": -0.7, "P3": -0.69}, "mean_basin_volumes_Å3": {"Mg": 5.3, "Co": 10.4, "P": 14.3}}, "ground_state": {"method": "r²SCAN", "program": "our DFT code", "energy_above_hull_meV_per_atom": 0, "magnetic_order": "ferromagnetic"}, "run_times": {"this_property": ["Our DFT code, r²SCAN single point with Bader charges (21 atoms, 576 k-points, spin-polarised): 2.5 min on 16 vCPUs (AMD EPYC)."]}}